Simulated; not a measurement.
{"formula": "SrCuBr3", "space_group": "Pna2_1", "property": "orbital make-up of the electronic states", "method": {"name": "r²SCAN+rVV10, with Löwdin's projections of the states", "program": "our DFT code", "known_error": "In our tests on 61 crystals, our DFT code and VASP agreed within 0.05 eV on a centre and 1 point on a share nine times in ten, but another choice of orbitals often changes a share by 10 to 60% of itself, and typically moves a centre by 0.1 eV, or by 0.3 for an early metal's d and 0.7 for a metal's p."}, "notes": ["Our DFT code projects the states on free atoms' orbitals, made orthogonal by Löwdin's method, and our own script averages over energy, so counts and shares are approximate.", "A shell's centre is the mean energy of the middle 80% of its filled states, over all its element's atoms, and its marks are the means around their 10% and 90% points. Its count includes its share of the bonds, so a formally empty shell has one too.", "Energies are from the valence-band top, and states are counted down to −12 eV, or −17 for Br 4p. A shell may have gaps between its marks, so its centre is a mean and needn't be a level. Weight in a distant band can pull a mark far out, and the centre too.", "The shares of the highest filled and the lowest empty state are means over any states that are degenerate with them. Those within 0.3 eV can differ, since a flatter band nearby can outweigh that state.", "The empty d shell of Sr is projected on for the shares, and not for the counts.", "The d shell of Sr is wide enough to take in part of the neighbours' states, so its weight in the filled states can be too high.", "These states are calculated without spin–orbit coupling, which would split Br 4p.", "The remaining notes are on the crystal's structure and ground state.", "r²SCAN binds monovalent Cu in halides too weakly against divalent Cu and the metal, by 0.3 to 0.5 eV for each Cu atom in our tests against measurement. So it makes the real CuCl, CuBr and CuI unstable, and halides with less Cu too stable.", "r²SCAN+rVV10 puts Cu's and Ag's filled d levels too high, so such a compound's gap is typically 1 to 2 eV too narrow, and can close."], "caution": "Some of these results are doubtful; see the notes after them.", "structure": {"cell": {"a": 7.965, "b": 6.957, "c": 9.957}, "sites": [["Sr", "4a", 0.1188, 0.0579, 0], ["Cu", "4a", 0.152, 0.5912, 0.1606], ["Br", "4a", 0.046, 0.3453, 0.4936], ["Br", "4a", 0.1709, 0.8277, 0.6929], ["Br", "4a", 0.1863, 0.8477, 0.3175]], "relaxed_in": "r²SCAN+rVV10", "starting_structure": "a calculated one from the Alexandria database"}, "values": {"filled_shells": {"Cu 3d": {"electrons_per_atom": 9.9, "centre_eV": -0.72, "lower_mark_eV": -2.7, "upper_mark_eV": -0.1}, "Br 4p": {"electrons_per_atom": 5.7, "centre_eV": -3.26, "lower_mark_eV": -4.5, "upper_mark_eV": -1.5}}, "shares_within_0.3_eV_of_the_valence_band_top_percent": {"Cu 3d": 73, "Br 4p": 24, "Sr 4d": 1, "the rest": 2}, "shares_within_0.3_eV_of_the_conduction_band_bottom_percent": {"Br 4p": 10, "Sr 4d": 3, "Cu 3d": 3, "the rest": 84}, "shares_of_the_highest_filled_state_percent": {"Cu 3d": 71, "Br 4p": 27, "Sr 4d": 1, "the rest": 2}, "shares_of_the_lowest_empty_state_percent": {"Br 4p": 7, "Cu 3d": 4, "Sr 4d": 2, "the rest": 87}}, "ground_state": {"method": "r²SCAN+rVV10", "program": "our DFT code", "energy_above_hull_meV_per_atom": 39, "magnetic_order": "none"}, "notes_on_the_results": {"notes": ["The rest of the states lies in shells that aren't named, such as most elements' outer s, or in no orbital, as between the atoms. At the conduction-band bottom it is so large that the named shells are a poor description. Most metals' empty p shells aren't projected on, so their neighbours' counts and shares take in part of that weight."]}, "run_times": {"this_property": ["Our DFT code, r²SCAN+rVV10 single point with density of states, 2 runs (20 atoms, 48 k-points, 336-point k-mesh for the density of states): 2.2 to 2.5 min each on 16 vCPUs (Intel Xeon).", "Of these, the runs added for the analysis of the shells (methods run: r²SCAN+rVV10) used 41 vCPU-minutes.", "Of these, the runs added for the analysis of the band edges (methods run: r²SCAN+rVV10) used 35 vCPU-minutes.", "A calculation may also rest on runs that weren't added for it."]}}